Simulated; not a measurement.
{"formula": "EuRuO4", "space_group": "Pbcn", "property": "orbital make-up of the electronic states", "method": {"name": "r²SCAN, with Löwdin's projections of the states", "program": "our DFT code", "known_error": "In our tests on 61 crystals, our DFT code and VASP agreed within 0.05 eV on a centre and 1 point on a share nine times in ten, but another choice of orbitals often changes a share by 10 to 60% of itself, and typically moves a centre by 0.1 eV, or by 0.3 for an early metal's d and 0.7 for a metal's p."}, "notes": ["Our DFT code projects the states on free atoms' orbitals, made orthogonal by Löwdin's method, and our own script averages over energy, so counts and shares are approximate.", "A shell's centre is the mean energy of the middle 80% of its filled states, over all its element's atoms, and its marks are the means around their 10% and 90% points. Its count includes its share of the bonds, so a formally empty shell has one too.", "What a shell has below the lowest energy that is counted, as in the 2s bands of N, O and F, is left out, so its count can be short.", "Energies are from the valence-band top, and states are counted down to −12 eV. A shell may have gaps between its marks, so its centre is a mean and needn't be a level. Weight in a distant band can pull a mark far out, and the centre too.", "The shares of the highest filled and the lowest empty state are means over any states that are degenerate with them. Those within 0.3 eV can differ, since a flatter band nearby can outweigh that state.", "The rest of the states lies in shells that aren't named, such as most elements' outer s, or in no orbital, as between the atoms. Most metals' empty p shells aren't projected on, so their neighbours' counts and shares take in part of that weight.", "The d shell of Eu is wide enough to take in part of the neighbours' states, so its weight in the filled states can be too high.", "These states are calculated without spin–orbit coupling, which would split Eu 4f.", "The remaining notes are on the crystal's structure and ground state.", "r²SCAN puts Eu's filled 4f levels too high, which narrows the gap of a compound of divalent Eu or closes it, and its volume can be 5% too small. It also binds trivalent Eu too weakly, by about 0.6 eV for each Eu atom beyond its usual error, in our test against measurement.", "Beside the open 4f shell of trivalent Ce, Eu or Yb, the gap in r²SCAN usually opens at the 4f levels, and was 4 to 8 times too narrow in our tests on five oxides.", "r²SCAN can choose the wrong magnetic order, or give one to a crystal that really has none."], "caution": "The crystal's structure or ground state is in some doubt; see the notes after the results.", "values": {"filled_shells": {"Eu 5d": {"electrons_per_atom": 1.0, "centre_eV": -3.63, "lower_mark_eV": -6.0, "upper_mark_eV": -1.2}, "Eu 4f": {"electrons_per_atom": 6.3, "centre_eV": -0.99, "lower_mark_eV": -1.9, "upper_mark_eV": -0.4}, "Ru 4d": {"electrons_per_atom": 5.5, "centre_eV": -4.3, "lower_mark_eV": -6.4, "upper_mark_eV": -0.4}, "O 2p": {"electrons_per_atom": 4.8, "centre_eV": -3.19, "lower_mark_eV": -5.9, "upper_mark_eV": -1.1}}, "shares_within_0.3_eV_of_the_valence_band_top_percent": {"O 2p": 43, "Ru 4d": 29, "Eu 4f": 24, "Eu 5d": 2, "the rest": 2}, "shares_within_0.3_eV_of_the_conduction_band_bottom_percent": {"Eu 4f": 74, "O 2p": 18, "Ru 4d": 6, "Eu 5d": 1, "the rest": 2}, "shares_of_the_highest_filled_state_percent": {"O 2p": 43, "Ru 4d": 30, "Eu 4f": 21, "Eu 5d": 3, "the rest": 2}, "shares_of_the_lowest_empty_state_percent": {"Eu 4f": 85, "O 2p": 9, "Ru 4d": 3, "Eu 5d": 1, "the rest": 2}}, "structure": {"cell": {"a": 5.184, "b": 12.388, "c": 5.055}, "sites": [["Eu", "4c", 0, 0.1645, 0.25], ["Ru", "4c", 0, 0.4293, 0.25], ["O", "8d", 0.2046, 0.4548, 0.564], ["O", "8d", 0.218, 0.3216, 0.1132]], "relaxed_in": "r²SCAN", "starting_structure": "a guess, made by putting other elements into another crystal's structure, and relaxing or resizing it with learned potentials"}, "ground_state": {"method": "r²SCAN", "program": "our DFT code", "energy_above_hull_meV_per_atom": 0, "magnetic_order": "antiferromagnetic"}, "notes_on_the_results": {"notes": ["The remaining notes are on the crystal's structure and ground state.", "Its Eu has a moment of about 6 μB, which marks it as trivalent, or nearly so. The real trivalent ion has no moment in its ground state, since its orbital moment, which is left out here, cancels its spin. r²SCAN also puts its one empty majority-spin 4f level at or just above the Fermi level, which closes any real gap or makes it far too narrow.", "The ground state leaves out spin–orbit coupling, which is strong on Ru, and can change or remove the moments, and with them the order and any gap."]}, "run_times": {"this_property": ["Our DFT code, r²SCAN single point with density of states (24 atoms, 108 k-points, 605-point k-mesh for the density of states, spin-polarised): 8.0 min on 16 vCPUs (Intel Xeon)."]}}